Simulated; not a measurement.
{"formula": "VPt8", "space_group": "I4/mmm", "property": "a calculation that gave no result", "of": {"calculation": "the Raman spectrum"}, "method": {"name": "the Raman spectrum, for the crystal as relaxed in r²SCAN", "program": "dft"}, "caution": "The crystal's structure or ground state is in some doubt; see the notes after the results.", "structure": {"cell": {"a": 8.335, "c": 3.881}, "sites": [["V", "2a", 0, 0, 0], ["Pt", "8h", 0.3393, 0.3393, 0], ["Pt", "8i", 0.3283, 0, 0]], "relaxed_in": "r²SCAN", "starting_structure": "a calculated one from the Materials Project"}, "ground_state": {"method": "r²SCAN", "program": "dft", "energy_above_hull_meV_per_atom": 0, "magnetic_order": "ferromagnetic", "kind_of_order_is_decided_in_this_method": false}, "notes_on_the_results": {"notes": ["The electrons settled in another magnetic state.", "The remaining notes are on the crystal's structure and ground state.", "The magnetic order is undecided, since the lowest states are too close to rank with confidence. DFT often gives a metal weak moments that the real one lacks, so this one's may not be real."]}, "run_times": {"this_calculation": ["r²SCAN finite-difference Γ-point phonons with their ground state (9 atoms, 648 k-points, spin-polarised): 7.5 min on 16 vCPUs (AMD EPYC)."]}}